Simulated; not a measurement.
{"formula": "TaNbSe3", "space_group": "Ama2", "property": "relaxed structure and formation energy", "method": {"name": "r²SCAN+rVV10", "program": "dft", "known_error": "On layered crystals in our tests, it missed measured formation enthalpies by 0.08 eV per atom and volumes by 1.9% on average. Its competing phases and elements may have used any of our builds. Put on one zero, their energies agreed within 0.13 meV per atom in nine of ten, but about one magnetic run in fifty ended in another state."}, "notes": ["A learned potential took the relaxation's first steps, and DFT finished it. No distortion of lower symmetry was looked for, except any that an order of spins or orbitals brings, so the crystal may be unstable against one.", "The values with spin–orbit coupling rest on a further run, with no atom moved. All the others leave it out.", "The hull is built from a list of measured and predicted phases of these elements, in the same method. Most of those were relaxed by a learned potential and then loosely by DFT, which in a few left the potential's cell as it was.", "In our tests the cohesive energies of 22 transition metals missed by 0.4 eV per atom on average, and a compound carries its elements' errors in proportion.", "The states at the Fermi level are averaged over about 0.1 eV.", "A label such as Se1 counts that element's sites, in the structure's order.", "The formation energy is relative to bcc Ta, bcc Nb and trigonal Se.", "Our list of phases has no other structure of this formula, so none was compared."], "structure": {"cell": {"a": 3.482, "b": 19.875, "c": 6.208}, "sites": [["Ta", "4b", 0.25, 0.1658, 0], ["Nb", "4b", 0.25, 0.3365, 0.1151], ["Se", "4b", 0.25, 0.0743, 0.7133], ["Se", "4b", 0.25, 0.2398, 0.3938], ["Se", "4b", 0.25, 0.4025, 0.7224]], "relaxed_in": "r²SCAN+rVV10", "before_relaxation": {"source": "a calculated one from the Alexandria database", "space_group": "Ama2", "cell": {"a": 3.478, "b": 20.808, "c": 6.276}, "sites": [["Ta", "4b", 0.25, 0.1693, 0], ["Nb", "4b", 0.25, 0.3336, 0.1138], ["Se", "4b", 0.25, 0.0798, 0.7168], ["Se", "4b", 0.25, 0.2395, 0.3882], ["Se", "4b", 0.25, 0.3967, 0.7231]]}}, "values": {"formation_energy_eV_per_atom": -0.883, "energy_above_hull_meV_per_atom": 81, "cohesive_energy_eV_per_atom": 5.53, "band_gap_eV": 0.0, "states_at_fermi_level_per_eV_per_atom": 0.23, "unenhanced_sommerfeld_coefficient_mJ_per_K2_per_mol_of_atoms": 0.53, "density_g_per_cm3": 7.9, "volume_Å3_per_atom": 21.48, "magnetic_order": "none", "formation_energy_with_spin_orbit_eV_per_atom": -0.881, "band_gap_with_spin_orbit_eV": 0.0, "states_at_fermi_level_with_spin_orbit_per_eV_per_atom": 0.23, "dimensions_of_bonding": 2, "is_polar": true, "nearest_neighbours_Å": {"Ta–Se": 2.54, "Nb–Se": 2.56}, "neighbours": {"Ta": "6 Se at 2.54 to 2.85 Å and 2 Nb at 2.96 Å [TaSe₆ octahedron, uneven bonds, angles 79 to 109°]", "Nb": "6 Se at 2.56 to 2.77 Å, 2 Ta at 2.96 Å and 2 Nb at 3.48 Å [NbSe₆ octahedron, angles 79 to 111°; 1 more Ta at 3.47 Å]", "Se1": "1 Ta at 2.54 Å and 2 Nb at 2.56 Å", "Se2": "3 Nb (1 at 2.59 and 2 at 2.69 Å) and 3 Ta (2 at 2.64 and 1 at 2.85 Å)", "Se3": "2 Ta at 2.60 Å and 1 Nb at 2.77 Å"}, "shortest_distances_of_other_pairs_Å": {"Ta–Ta": 3.48}, "lowest_mixture_of_other_formulas": [{"formula": "Ta7Se12", "space_group": "C2/m", "share_of_atoms": 0.475, "formation_energy_eV_per_atom": -0.915, "structure_is_by_analogy": true}, {"formula": "Nb3Se4", "space_group": "P6_3/m", "share_of_atoms": 0.467, "formation_energy_eV_per_atom": -1.03, "structure_is_from": "the Materials Project"}, {"formula": "Ta3Se4", "space_group": "P6_3/m", "share_of_atoms": 0.058, "formation_energy_eV_per_atom": -0.842, "structure_is_by_analogy": true}], "energy_above_that_mixture_meV_per_atom": 81}, "notes_on_the_results": {"notes": ["Through its 6 Se, Ta shares a face with 1 Nb, edges with 2 Ta and 4 Nb, and corners with 4 Ta (Ta–Se–Ta 125°) and 2 Nb. Through its 6 Se, Nb shares a face with 1 Ta, edges with 4 Ta and 2 Nb, and corners with 2 Ta and 4 Nb (Nb–Se–Nb 140°).", "The strongest bonds, judged by their lengths, form layers, and the shortest contact between those is Se–Se at 3.43 Å.", "No lower state came from starting with parallel or opposed spins.", "It has no gap, as the valence and conduction bands overlap, by at least 0.42 eV.", "With spin–orbit coupling it has no gap, as the valence and conduction bands overlap by at least 0.37 eV. Without it there is none, as they overlap by at least 0.42 eV. The two overlaps come from different k-points, so a change in them needn't all be the coupling's."]}, "run_times": {"relaxation_and_ground_state": ["The learned potential PET-MAD, first guess at the structure, which DFT may not use (10 atoms): 17 s on 4 vCPUs (Intel Xeon).", "r²SCAN+rVV10 single point, 5 runs (10 atoms): from 24 s (144 k-points, light settings) to 51 s (144 k-points, spin-polarised, light settings) on 4 vCPUs (Intel Xeon), summing to 3.2 min.", "r²SCAN+rVV10 single point, 5 runs (spin-polarised, light settings): from 15 s (10 atoms, 144 k-points) to 55 s (20 atoms, 72 k-points) on 16 vCPUs (Intel Xeon), summing to 3.3 min.", "r²SCAN+rVV10 relaxation, 2 runs (10 atoms): 13 s (168 k-points, 8 steps) and 32 s (440 k-points, 4 steps) on 16 vCPUs.", "r²SCAN+rVV10 single point with band energies, 2 runs (10 atoms, 192 k-points): 30 s (bands at 182 k-points) and 38 s (bands at 594 k-points) on 16 vCPUs (Intel Xeon).", "r²SCAN+rVV10 single point with band energies, 2 runs (10 atoms, 192 k-points): 28 s (bands at 7 k-points) and 32 s (bands at 13 k-points) on 4 vCPUs (Intel Xeon).", "r²SCAN+rVV10 single point with density of states (10 atoms, 135 k-points, 1,080-point k-mesh for the density of states): 9 s on 16 vCPUs (AMD EPYC).", "r²SCAN+rVV10+SOC single point with density of states (10 atoms, 135 k-points, 1,080-point k-mesh for the density of states): 80 s on 16 vCPUs (Intel Xeon).", "r²SCAN+rVV10+SOC single point with band energies (10 atoms, 135 k-points, bands at 13 k-points): 27 s on 16 vCPUs (Intel Xeon).", "Together these used 2.2 vCPU-hours."]}}